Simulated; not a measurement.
{"formula": "Ta2PtTe6", "space_group": "C2/m", "property": "relaxed structure and formation energy", "method": {"name": "r²SCAN+rVV10", "program": "dft", "known_error": "On layered crystals in our tests, it missed measured formation enthalpies by 0.08 eV per atom and volumes by 1.9% on average. Its competing phases and elements may have used any of our builds. Put on one zero, their energies agreed within 0.13 meV per atom in nine of ten, but about one magnetic run in fifty ended in another state."}, "notes": ["A learned potential took the relaxation's first steps, and DFT finished it. No distortion of lower symmetry was looked for, except any that an order of spins or orbitals brings, so the crystal may be unstable against one.", "The values with spin–orbit coupling rest on a further run, with no atom moved. All the others leave it out.", "The hull is built from a list of measured and predicted phases of these elements, in the same method. Most of those were relaxed by a learned potential and then loosely by DFT, which in a few left the potential's cell as it was.", "In our tests the cohesive energies of 22 transition metals missed by 0.4 eV per atom on average, and a compound carries its elements' errors in proportion.", "The states at the Fermi level are averaged over about 0.1 eV.", "A label such as Te1 counts that element's sites, in the structure's order.", "The formation energy is relative to fcc Pt, bcc Ta and trigonal Te.", "Our list of phases has no other structure of this formula, so none was compared."], "structure": {"cell": {"a": 17.14, "b": 3.7, "c": 8.071, "beta": 105.87}, "sites": [["Pt", "2a", 0, 0, 0], ["Ta", "4i", 0.3139, 0, 0.6198], ["Te", "4i", 0.1504, 0, 0.6065], ["Te", "4i", 0.1635, 0, 0.1037], ["Te", "4i", 0.4866, 0, 0.7554]], "relaxed_in": "r²SCAN+rVV10", "before_relaxation": {"source": "a calculated one from the Alexandria database", "space_group": "C2/m", "cell": {"a": 17.474, "b": 3.646, "c": 8.38, "beta": 106.79}, "sites": [["Pt", "2a", 0, 0, 0], ["Ta", "4i", 0.3133, 0, 0.6159], ["Te", "4i", 0.1515, 0, 0.6065], ["Te", "4i", 0.1622, 0, 0.11], ["Te", "4i", 0.4852, 0, 0.7563]]}}, "values": {"formation_energy_eV_per_atom": -0.396, "energy_above_hull_meV_per_atom": 31, "cohesive_energy_eV_per_atom": 4.6, "band_gap_eV": 0.0, "states_at_fermi_level_per_eV_per_atom": 0.49, "unenhanced_sommerfeld_coefficient_mJ_per_K2_per_mol_of_atoms": 1.16, "density_g_per_cm3": 8.92, "volume_Å3_per_atom": 27.35, "magnetic_order": "none", "formation_energy_with_spin_orbit_eV_per_atom": -0.393, "band_gap_with_spin_orbit_eV": 0.0, "states_at_fermi_level_with_spin_orbit_per_eV_per_atom": 0.48, "dimensions_of_bonding": 2, "is_polar": false, "nearest_neighbours_Å": {"Pt–Te": 2.67, "Ta–Te": 2.77}, "neighbours": {"Pt": "6 Te (4 at 2.67 and 2 at 2.70 Å) [PtTe₆ octahedron, angles 84 to 96°]", "Ta": "6 Te at 2.77 to 2.86 Å and 2 Ta at 3.11 Å [TaTe₆ octahedron, angles 78 to 112°]", "Te1": "3 Ta (1 at 2.77 and 2 at 2.78 Å)", "Te2": "1 Pt at 2.70 Å and 2 Ta at 2.84 Å", "Te3": "2 Pt at 2.67 Å and 1 Ta at 2.86 Å"}, "shortest_distances_of_other_pairs_Å": {"Pt–Pt": 3.7}, "lowest_mixture_of_other_formulas": [{"formula": "TaTe2", "space_group": "C2/m", "share_of_atoms": 0.667, "formation_energy_eV_per_atom": -0.428, "structure_is_from": "the Materials Project"}, {"formula": "PtTe2", "space_group": "P-3m1", "share_of_atoms": 0.333, "formation_energy_eV_per_atom": -0.427, "structure_is_from": "the Materials Project"}], "energy_above_that_mixture_meV_per_atom": 31}, "notes_on_the_results": {"notes": ["Through its 6 Te, Pt shares edges with 2 Pt and 4 Ta. Through its 6 Te, Ta shares edges with 2 Pt and 4 Ta.", "The strongest bonds, judged by their lengths, form layers, and the shortest contact between those is Te–Te at 3.82 Å.", "No lower state came from starting with parallel or opposed spins. The first, coarse run had moments, which died in the relaxation."]}, "run_times": {"relaxation_and_ground_state": ["The learned potential PET-MAD, first guess at the structure, which DFT may not use (9 atoms): 12 s on 4 vCPUs (AMD EPYC).", "r²SCAN+rVV10 single point, 4 runs (9 atoms): from 13 s to 15 s (both of those: 160 k-points, light settings) on 4 vCPUs (AMD EPYC), summing to 56 s.", "r²SCAN+rVV10 single point, 8 runs (spin-polarised, light settings): from 11 s (9 atoms, 160 k-points) to 36 s (18 atoms, 80 k-points) on 16 vCPUs (AMD EPYC), summing to 2.5 min.", "r²SCAN+rVV10 relaxation, 3 runs (9 atoms): from 30 s (160 k-points, spin-polarised, 7 steps) to 38 s (160 k-points, spin-polarised, 8 steps) on 16 vCPUs (AMD EPYC), summing to 1.7 min.", "r²SCAN+rVV10 single point with band energies (9 atoms, 192 k-points, bands at 239 k-points): 14 s on 16 vCPUs (AMD EPYC).", "r²SCAN+rVV10 single point with density of states (9 atoms, 96 k-points, 768-point k-mesh for the density of states): 15 s on 16 vCPUs (AMD EPYC).", "r²SCAN+rVV10+SOC single point with density of states (9 atoms, 96 k-points, 768-point k-mesh for the density of states): 34 s on 16 vCPUs (AMD EPYC).", "Together these used 89 vCPU-minutes."]}}